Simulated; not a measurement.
{"formula": "Cs2KAl3F12", "space_group": "R-3m", "property": "Seebeck coefficient against doping and temperature", "of": {"carriers": "holes"}, "method": {"name": "Boltzmann equation at a constant relaxation time, on r²SCAN's bands with spin–orbit coupling", "program": "The DFT code and BoltzTraP2 26.3.1", "known_error": "In our only tests with gaps over 1 eV in r²SCAN, on three oxides and TiCoSb, whose gaps reach 2.2 eV, it fell short of all 14 measured coefficients, typically by a third."}, "notes": ["BoltzTraP2 interpolated the bands from 42 k-points that symmetry leaves distinct, and misses further points near the edges by about 2 meV.", "Each mass is that of one parabolic band with as many holes and the same conductivity or Seebeck coefficient.", "The values without an axis are for grains of all orientations side by side.", "While one sign of carrier conducts, the coefficient depends on how the relaxation time changes with energy, and not on its length. The second set of values has scattering in proportion to the density of states, which in doped crystals missed measurements by more, nearly always falling short, and sometimes had the wrong sign.", "Doping only moves the Fermi level in the static crystal's bands, which is crude at 10²¹ per cm³. Phonon drag and polarons are left out, and whether the crystal can be so doped or so heated isn't calculated.", "The remaining notes are on the crystal's structure and ground state.", "The gap of a halide in r²SCAN is typically 25 to 35% too narrow, by our tests."], "caution": "Some of these results are doubtful; see the notes after them.", "structure": {"cell": {"a": 7.07, "c": 18.76}, "sites": [["Cs", "6c", 0, 0, 0.3829], ["K", "3a", 0, 0, 0], ["Al", "9d", 0.5, 0, 0.5], ["F", "18h", 0.1244, 0.8756, 0.1597], ["F", "18h", 0.1541, 0.8459, 0.7402]], "relaxed_in": "r²SCAN", "starting_structure": "a calculated one from the Materials Cloud three-dimensional crystals database, as copied in the data set Massive Atomic Diversity"}, "values": {"net_doping_per_cm3": [1e+18, 1e+19, 1e+20, 1e+21], "seebeck_coefficient_microvolt_per_K": {"300 K": [868, 670, 472, 273], "600 K": [901, 703, 504, 305], "900 K": [928, 729, 531, 332]}, "seebeck_coefficient_with_scattering_by_density_of_states_microvolt_per_K": {"300 K": [846, 648, 451, 261], "600 K": [906, 708, 509, 311], "900 K": [936, 738, 540, 341]}, "seebeck_coefficient_by_axis_microvolt_per_K": {"a": {"300 K": [875, 676, 478, 279], "600 K": [905, 707, 508, 308], "900 K": [931, 733, 535, 336]}, "c": {"300 K": [851, 652, 454, 254], "600 K": [887, 689, 490, 291], "900 K": [913, 715, 516, 317]}}, "conductivity_over_relaxation_time_1e18_per_ohm_m_s": {"300 K": [0.0014, 0.014, 0.14, 1.4], "600 K": [0.0011, 0.011, 0.11, 1.0], "900 K": [0.00088, 0.0088, 0.088, 0.87]}, "conductivity_over_relaxation_time_by_axis_1e18_per_ohm_m_s": {"a": {"300 K": [0.0016, 0.016, 0.16, 1.6], "600 K": [0.0012, 0.012, 0.12, 1.2], "900 K": [0.001, 0.01, 0.1, 1.0]}, "c": {"300 K": [0.0011, 0.011, 0.11, 1.0], "600 K": [0.00071, 0.0071, 0.071, 0.69], "900 K": [0.00055, 0.0055, 0.055, 0.54]}}, "fermi_level_below_the_valence_band_top_eV": {"300 K": [-0.2, -0.14, -0.08, -0.02], "600 K": [-0.45, -0.33, -0.21, -0.09], "900 K": [-0.71, -0.54, -0.36, -0.17]}, "conductivity_mass_in_electron_masses": {"300 K": [20, 20, 20, 20], "600 K": [26, 26, 26, 27], "900 K": [32, 32, 32, 33]}, "seebeck_mass_in_electron_masses": {"300 K": [18, 18, 18, 18], "600 K": [12, 12, 12, 11], "900 K": [9.6, 9.6, 9.6, 9.4]}, "highest_power_factor_over_relaxation_time_1e10_W_per_m_K2_s": {"300 K": 10, "600 K": 9.7, "900 K": 9.5}, "doping_at_that_power_factor_per_cm3": {"300 K": 1e+21, "600 K": 1e+21, "900 K": 1e+21}, "seebeck_coefficient_at_that_power_factor_microvolt_per_K": {"300 K": 273, "600 K": 305, "900 K": 332}, "gap_of_these_bands_eV": 8.1}, "ground_state": {"method": "r²SCAN", "program": "dft", "energy_above_hull_meV_per_atom": 0, "magnetic_order": "none"}, "notes_on_the_results": {"notes": ["The holes are so heavy that they may hop rather than move in bands, which the calculation assumes.", "The bands have a gap of 8.10 eV, against a gap of 8.11 eV without spin–orbit coupling.", "Within 0.3 eV of their top, the valence bands have maxima at the zone-boundary point k = (0, 0, 1.5) (one valley), at the zone-boundary point k = (0, 0, 1.5) (one valley, shared by 2 bands, 0.03 eV lower), at Γ (one valley, 0.17 eV lower), at the zone-boundary point k = (0, 0.5, 1) (3 valleys, 0.21 eV lower) and further off at other points. Here k is in the reciprocal axes of the conventional cell. Valleys with a barrier of under 15 meV between them count as one.", "The highest power factor is sought among the dopings of 10¹⁷ to 10²¹ per cm³ that give the coefficient the carriers' own sign, and leave the Fermi level within 0.5 eV of the gap. At 300, 600 and 900 K it is still rising at one of those limits."]}, "run_times": {"this_property": ["r²SCAN+SOC single point with band energies, 3 runs (18 atoms, 50 k-points): from 12 s (bands at 3 k-points) to 21 s (bands at 47 k-points) on 16 vCPUs (AMD EPYC), summing to 47 s.", "BoltzTraP2, band interpolation and Boltzmann transport (18 atoms, 15 bands, 42 irreducible k-points): 6 s on 4 vCPUs (AMD EPYC).", "BoltzTraP2, band interpolation and search for valleys (18 atoms, 15 bands, 42 irreducible k-points): 3 s on 4 vCPUs (AMD EPYC).", "Together these used 13 vCPU-minutes."]}}